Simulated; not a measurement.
{"formula": "FeOF3", "space_group": "P-1", "property": "altermagnetism and spin splitting", "method": {"name": "r²SCAN+U+rVV10 (U = 2.5 eV on Fe)", "program": "dft", "known_error": "Its classing of a given order agreed with a second analysis for all 137 antiferromagnets in our tests, so it is as sure as the calculated order and structure."}, "notes": ["These values belong to the calculated collinear order, which may well not be the real one, and another order would have others.", "The remaining notes are on the crystal's structure and ground state.", "In our tests on five chlorides and bromides, the gap in r²SCAN with a U was up to 1.5 eV too narrow. We have tested no fluoride, whose gap may be several eV too narrow.", "r²SCAN+U+rVV10 can choose the wrong magnetic order, or give one to a crystal that really has none."], "caution": "The crystal's structure or ground state is in some doubt; see the notes after the results.", "structure": {"cell": {"a": 3.848, "b": 6.019, "c": 6.687, "alpha": 104.13, "beta": 90.23, "gamma": 90.03}, "sites": [["Fe", "2i", -0.0002, 0.2508, -0.0013], ["O", "2i", 0.496, 0.102, 0.536], ["F", "2i", 0.001, 0.0525, 0.1903], ["F", "2i", 0.0015, 0.5514, 0.1928], ["F", "2i", 0.5001, 0.7487, 0.9981]], "relaxed_in": "r²SCAN+U+rVV10 (U = 2.5 eV on Fe)", "starting_structure": "a calculated one from the Alexandria database"}, "values": {"is_altermagnet": false, "largest_spin_moment_within_a_sphere_μB": 4.07}, "ground_state": {"method": "r²SCAN+U+rVV10", "program": "dft", "energy_above_hull_meV_per_atom": 64, "magnetic_order": "antiferromagnetic"}, "notes_on_the_results": {"notes": ["In the calculated order, spins are parallel out to 3.00 Å, and opposed in all of the Fe–Fe pairs at 3.02 Å and in all at 3.85 Å. The real crystal's pattern can be another.", "It isn't an altermagnet, since a translation takes one spin's atoms to the other's, which makes the two spins' bands the same at every k-point. None of the orders that were searched is one.", "The remaining notes are on the crystal's structure and ground state.", "The crystal's structure is within 0.1 Å of space group P2/m.", "The crystal holds O₂ or O₃ units that are hardly reduced. They gain from oxygen's fitted energy without having reacted, so it looks more stable than it is."]}}